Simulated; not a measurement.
{"formula": "Ti2Mo13", "space_group": "P-1", "property": "relaxed structure and formation energy", "method": {"name": "r²SCAN", "program": "dft", "known_error": "On alloys and other crystals with few anions or none in our tests, it missed measured formation enthalpies by 0.05 eV per atom and volumes by 1.5% on average. Its competing phases and elements may have used any of our builds. Put on one zero, their energies agreed within 0.13 meV per atom in nine of ten, but about one magnetic run in fifty ended in another state."}, "notes": ["A learned potential took the relaxation's first steps, and DFT finished it. No distortion of lower symmetry was looked for, except any that an order of spins or orbitals brings, so the crystal may be unstable against one.", "The hull is built from a list of measured and predicted phases of these elements, in the same method. Most of those were relaxed by a learned potential and then loosely by DFT, which in a few left the potential's cell as it was.", "In our tests the cohesive energies of 22 transition metals missed by 0.4 eV per atom on average, and a compound carries its elements' errors in proportion.", "The states at the Fermi level are averaged over about 0.1 eV.", "A label such as Mo1 counts that element's sites, in the structure's order.", "The formation energy is relative to ω-Ti (lower in r²SCAN than its usual form) and bcc Mo.", "Our list of phases has no other structure of this formula, so none was compared."], "values": {"formation_energy_eV_per_atom": -0.098, "energy_above_hull_meV_per_atom": 0, "cohesive_energy_eV_per_atom": 5.6, "band_gap_eV": 0.0, "states_at_fermi_level_per_eV_per_atom": 0.5, "unenhanced_sommerfeld_coefficient_mJ_per_K2_per_mol_of_atoms": 1.18, "density_g_per_cm3": 9.52, "volume_Å3_per_atom": 15.61, "magnetic_order": "none", "dimensions_of_bonding": 3, "is_polar": false, "nearest_neighbours_Å": {"Mo–Mo": 2.69, "Ti–Mo": 2.73}, "neighbours": {"Ti": "13 Mo (8 at 2.73 to 2.78 and 5 at 3.13 to 3.15 Å) and 1 Ti at 3.11 Å", "Mo1": "12 Mo (8 at 2.72 to 2.74 and 4 at 3.14 to 3.15 Å) and 2 Ti at 3.15 Å", "Mo2 and Mo3": "12 Mo (6 at 2.69 to 2.73 and 6 at 3.13 to 3.20 Å) and 2 Ti at 2.73 to 2.75 Å", "Mo4": "13 Mo (8 at 2.70 to 2.76 and 5 at 3.13 to 3.16 Å) and 1 Ti at 3.13 Å", "Mo5": "11 Mo (6 at 2.69 to 2.73 and 5 at 3.13 to 3.20 Å) and 3 Ti (2 at 2.74 and 1 at 3.13 Å)", "Mo6": "11 Mo (7 at 2.70 to 2.74 and 4 at 3.16 to 3.17 Å) and 3 Ti (1 at 2.78, 1 at 3.13 and 1 at 3.14 Å)", "Mo7": "13 Mo (7 at 2.69 to 2.75 and 6 at 3.13 to 3.16 Å) and 1 Ti at 2.75 Å"}, "lowest_mixture_of_other_formulas": [{"formula": "TiMo8", "space_group": "C2/m", "share_of_atoms": 0.75, "formation_energy_eV_per_atom": -0.086, "structure_is_by_analogy": true}, {"formula": "TiMo4", "space_group": "R-3m", "share_of_atoms": 0.25, "formation_energy_eV_per_atom": -0.137, "structure_is_from": "OQMD"}], "energy_above_that_mixture_meV_per_atom": 0}, "structure": {"cell": {"a": 5.231, "b": 7.039, "c": 7.033, "alpha": 66.41, "beta": 82.29, "gamma": 82.22}, "sites": [["Ti", "2i", 0.1312, 0.4666, 0.8027], ["Mo", "1a", 0, 0, 0], ["Mo", "2i", 0.0651, 0.7352, 0.4004], ["Mo", "2i", 0.2047, 0.1967, 0.2011], ["Mo", "2i", 0.2646, 0.931, 0.5997], ["Mo", "2i", 0.3384, 0.6678, 0.0007], ["Mo", "2i", 0.3947, 0.4, 0.4027], ["Mo", "2i", 0.4696, 0.1328, 0.7997]], "relaxed_in": "r²SCAN", "before_relaxation": {"source": "a guess, made by putting other elements into another crystal's structure, and relaxing or resizing it with learned potentials", "space_group": "P-1", "cell": {"a": 5.24, "b": 7.06, "c": 7.06, "alpha": 66.41, "beta": 82.19, "gamma": 82.22}, "sites": [["Ti", "2i", 0.1311, 0.4665, 0.8027], ["Mo", "1a", 0, 0, 0], ["Mo", "2i", 0.0657, 0.7345, 0.4008], ["Mo", "2i", 0.2057, 0.1951, 0.2016], ["Mo", "2i", 0.2642, 0.9306, 0.5995], ["Mo", "2i", 0.3405, 0.6678, 0.0003], ["Mo", "2i", 0.3929, 0.3998, 0.4034], ["Mo", "2i", 0.4706, 0.1326, 0.8001]]}}, "notes_on_the_results": {"notes": ["The relaxed crystal is itself among the listed phases, one built by analogy with a form of V₂Mo₁₃.", "No lower state came from starting with parallel or opposed spins."]}, "run_times": {"relaxation_and_ground_state": ["The learned potential PET-MAD, first guess at the structure, which DFT may not use (15 atoms): 14 s on 4 vCPUs (AMD EPYC).", "r²SCAN single point, 13 runs: from 8 s (15 atoms, 140 k-points, light settings) to 53 s (30 atoms, 80 k-points, spin-polarised, light settings) on 16 vCPUs (AMD EPYC), summing to 5.8 min.", "r²SCAN relaxation, 2 runs (15 atoms, 5 steps): 19 s (175 k-points) and 54 s (420 k-points) on 16 vCPUs (AMD EPYC).", "r²SCAN single point with band energies (15 atoms, 200 k-points, bands at 517 k-points): 40 s on 16 vCPUs (AMD EPYC).", "Together these used 2.1 vCPU-hours."]}}